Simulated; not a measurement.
{"formula": "Na2Te", "space_group": "Fm-3m", "property": "electronic permittivity and Born charges", "method": {"name": "HSE06 perturbation theory, with the ions held, on the structure from r²SCAN+rVV10", "program": "dft", "known_error": "In our tests of HSE06 on 19 crystals without moments, the electronic permittivity was typically 2% from the measured one, and at worst 35% too low."}, "notes": ["The indices and the reflectance, at normal incidence, hold well below the gap and above the vibrations, and the polarisability is by Clausius and Mossotti's relation.", "The structure's stability wasn't tested in HSE06.", "The values leave out spin–orbit coupling.", "The remaining notes are on the crystal's structure and ground state.", "The gap in r²SCAN+rVV10 is typically 20 to 30% too narrow, by our tests.", "With spin–orbit coupling a gap in r²SCAN+rVV10 is usually too narrow, so it needn't be nearer the real one than the gap without."], "caution": "The crystal's structure or ground state is in some doubt; see the notes after the results.", "structure": {"cell": {"a": 7.24}, "sites": [["Na", "8c", 0.25, 0.25, 0.25], ["Te", "4a", 0, 0, 0]], "relaxed_in": "r²SCAN+rVV10", "starting_structure": "a measured one from the Crystallography Open Database"}, "values": {"electronic_permittivity": 3.91, "refractive_index": 1.98, "principal_refractive_indices": [1.977, 1.977, 1.977], "birefringence": 0.0, "reflectance_below_the_gap": 0.108, "electronic_polarisability_Å3_per_formula_unit": 11.2, "electronic_permittivity_tensor": [[3.91, 0, 0], [0, 3.91, 0], [0, 0, 3.91]], "born_charges_e": [{"site": "Na", "mean": 1.01}, {"site": "Te", "mean": -2.02}]}, "ground_state": {"method": "r²SCAN+rVV10", "program": "dft", "energy_above_hull_meV_per_atom": 0, "magnetic_order": "none"}, "notes_on_the_results": {"notes": ["The remaining notes are on the crystal's structure and ground state.", "Learned potentials relaxed some other structures of this formula and put them higher, and DFT didn't calculate them, so one may still be lower."]}, "run_times": {"this_property": ["HSE06 single point (3 atoms, 4×4×4 k-mesh): 6 s on 16 vCPUs (AMD EPYC).", "HSE06 DFPT permittivity and Born charges with their ground state (3 atoms, 4×4×4 k-mesh, further k-points of its own for the field's response): 21 s on 16 vCPUs (AMD EPYC).", "Together these used 7.2 vCPU-minutes."]}}